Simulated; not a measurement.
{"formula": "ZnCr2O4", "space_group": "Fd-3m", "property": "the electronic permittivity and Born charges in a chosen functional, on the same structure", "method": {"name": "the electrons' response, starting from the crystal as relaxed in r²SCAN+U (U = 1 eV on Cr)", "program": "our DFT code", "settings": {"functional": "hse06"}, "run_in": "HSE06", "by_quantity": ["birefringence: HSE06, on the structure from r²SCAN+U, of the electrons alone, at long wavelengths; in size", "electronic permittivity: HSE06, on the structure from r²SCAN+U", "refractive index: HSE06, on the structure from r²SCAN+U, of the electrons alone, at long wavelengths"], "in_general": "Perturbation theory in the chosen functional, with no U, gives the electrons' response to a uniform field, with local fields and exchange and correlation. The structure and magnetic order stay the ground state's, so a difference between functionals is the electrons' alone. Against about 20 crystals' measurements, the mean permittivity in PBEsol was typically 10% high, in r²SCAN 4% high and in HSE06 2% off, more at narrow gaps. Our DFT code, or in a repeat VASP, gives the permittivity and the Born charges, and our own scripts impose the crystal's symmetry and the charges' sum rule, and take square roots for the indices."}, "caution": "Some of these results are doubtful; see the notes after them.", "structure": {"origin_choice": 2, "cell": {"a": 8.33}, "sites": [["Zn", "8a", 0.125, 0.125, 0.125], ["Cr", "16d", 0.5, 0.5, 0.5], ["O", "32e", 0.2611, 0.2611, 0.2611]], "relaxed_in": "r²SCAN+U (U = 1 eV on Cr)", "starting_structure": "a measured one from the Crystallography Open Database"}, "values": {"electronic_permittivity_in_HSE06": 4.38, "refractive_index_in_HSE06": 2.093, "birefringence_in_HSE06": 0}, "notes_on_the_results": {"notes": ["Our DFT code calculated the response to a field by perturbation theory in HSE06, on the structure from r²SCAN+U, in its magnetic order and averaged over that order's domains. The field's k-mesh was a little too coarse. So the response is corrected by half of the change that PBEsol+U shows from that mesh to a converged one, since HSE06's electronic permittivity changed by about that share in our tests. Uncorrected, its mean is 4.32.", "Electronic permittivity ε∞, with the ions held: 4.38. Well below the gap and above the vibrations, the mean gives a refractive index of 2.093.", "Born charges in e, as means over directions: Zn +2.33, Cr +2.98 (principal values +2.40, +2.40 and +4.14), O −2.07."], "on_the_method": {"caveats": ["Our DFT code calculated the response to a field by perturbation theory in HSE06, on the structure from r²SCAN+U, in its magnetic order and averaged over that order's domains. The field's k-mesh was a little too coarse. So the response is corrected by half of the change that PBEsol+U shows from that mesh to a converged one, since HSE06's electronic permittivity changed by about that share in our tests."]}}, "run_times": {"this_calculation": ["Our DFT code, HSE06 single point (28 atoms, 8 k-points, spin-polarised): 3.0 min on 16 vCPUs (Intel Xeon).", "Our DFT code, HSE06 DFPT permittivity and Born charges with their ground state (28 atoms, 8 k-points, spin-polarised): 12 min on 16 vCPUs (AMD EPYC).", "Our DFT code, PBEsol+U single point, 2 runs (28 atoms, spin-polarised): 34 s (36 k-points) and 2.2 min (150 k-points) on 4 vCPUs (Intel Xeon).", "Our DFT code, PBEsol+U single point with band energies, 3 runs (28 atoms, 150 k-points, spin-polarised): from 43 s (bands at 19 k-points) to 50 s (bands at 34 k-points) on 16 vCPUs, summing to 2.3 min.", "Our DFT code, PBEsol+U DFPT permittivity and Born charges with their ground state (28 atoms, 8 k-points, spin-polarised): 2.1 min on 4 vCPUs (AMD EPYC).", "Our DFT code, PBEsol+U DFPT permittivity and Born charges with their ground state (28 atoms, 64 k-points, spin-polarised): 4.0 min on 16 vCPUs (AMD EPYC).", "Together these used 6.1 vCPU-hours."]}}